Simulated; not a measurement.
{"formula": "RbTl2CrBr6", "space_group": "R-3", "property": "magnetic ground state among collinear orders", "method": {"name": "r²SCAN+U+rVV10 (U = 1 eV on Cr)", "program": "dft", "known_error": "On oxides and halides with a U in our tests, it told rightly whether a magnet has a net moment or is an antiferromagnet in 158 of 184, missed measured ordered moments by 0.3 μB on average, and gave an order to 10 of 11 that really have none. Its competing phases and elements may have used any of our builds. Put on one zero, their energies agreed within 0.13 meV per atom in nine of ten, but about one magnetic run in fifty ended in another state."}, "notes": ["The moments are spins alone, and a site's is that within a sphere whose radius is about 0.4 of its atom's shortest bond.", "The values with spin–orbit coupling rest on a further run, with no atom moved and the spins started along c. All the others leave it out.", "In our tests on five chlorides and bromides, the gap in r²SCAN with a U was up to 1.5 eV too narrow."], "caution": "Some of these results are doubtful; see the notes after them.", "values": {"magnetic_order": "ferromagnetic", "kind_of_order_is_decided_in_this_method": true, "net_moment_μB_per_formula_unit": 3.0, "magnetisation_T": 0.1, "site_moments_μB": {"Cr": 2.9}, "with_spin_orbit": {"sizes_of_spin_moments_μB": {"Cr": 2.9}, "net_spin_moment_μB_per_formula_unit": 3.0}, "without_it_on_the_same_k_points": {"sizes_of_spin_moments_μB": {"Cr": 2.9}, "net_spin_moment_μB_per_formula_unit": 3.0}, "list_of_orders": [{"order": "parallel spins", "energy_meV_per_magnetic_atom": 0}, {"order": "spins opposed in 1/3 of the Cr–Cr pairs at 7.40 Å", "energy_meV_per_magnetic_atom": 0.5}, {"order": "spins opposed in 2/3 of the Cr–Cr pairs at 7.40 Å", "energy_meV_per_magnetic_atom": 1.1}, {"order": "spins opposed in 5/6 of the Cr–Cr pairs at 7.40 Å", "energy_meV_per_magnetic_atom": 1.3}, {"order": "spins opposed in all of the Cr–Cr pairs at 7.40 Å", "energy_meV_per_magnetic_atom": 1.4}]}, "structure": {"cell": {"a": 8.28, "c": 16.943}, "sites": [["Rb", "3a", 0, 0, 0], ["Tl", "6c", 0, 0, 0.2626], ["Cr", "3b", 0, 0, 0.5], ["Br", "18f", 0.0343, 0.2643, 0.5855]], "relaxed_in": "r²SCAN+U+rVV10 (U = 1 eV on Cr)", "starting_structure": "a calculated one from the Alexandria database"}, "ground_state": {"method": "r²SCAN+U+rVV10", "program": "dft", "energy_above_hull_meV_per_atom": 54}, "notes_on_the_results": {"notes": ["By their coarse meshes of k-points, the list's energies can be several meV off.", "The crystal's relaxation moved far from the starting structure.", "The crystal's relaxation began in space group R3 with 10 atoms in the primitive cell, and ended within 0.03 Å of the higher symmetry of space group R-3.", "The spins lie 7.4 Å or more apart and hardly couple, so they would be paramagnetic at all but the lowest temperatures.", "This is the lowest state found from ten collinear starts. The list's distances and energies, per Cr, are from rougher runs with fewer k-points, on the structure relaxed from parallel spins. With the two compared states relaxed and with the full k-points, the best other state lies 0.6 meV per Cr higher. The list leaves out the state without moments, which lies at +3370."]}}